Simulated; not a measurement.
{"material": "amorphous SiO₂/largely crystalline HfO₂ with an oxide layer of 50% Al and 50% Sn", "family": "dipole layers between amorphous silica and largely crystalline hafnia", "design": {"dopant": "Al", "codopant": "Sn", "share": 50}, "added_cations_1e14_per_cm2": {"Al": 3.63, "Sn": 3.63}, "method": "Learned potentials made this structure. NEP89 quenched the two films, and PET-MAD relaxed them, and then, with every mass set to 25 u, melted the middle of the stack at 5000 K, held it at 3200 K for 4.5 ps, cooled it to 1400 K in 9 ps and then to 100 K, and relaxed it. r²SCAN at 500 eV (PAW, Γ point, dipole correction) then relaxed it for up to 12 steps, towards 0.12 eV/Å. Atoms tagged 0 stayed where the potentials put them, and those tagged 2 moved as one body. The undoped stacks' and crystalline oxides' values were calculated beforehand in the DFT code, with the same PAW files. A threshold shift is the vacuum step of a blank, which is the same stack with a layer of HfO₂, less this stack's.", "check_against_measurements": "This method missed its check: for six elements, differences between mean shifts were 0.32 V off, where 0.25 was allowed and predicting no change gives 0.44. That supports a large change's direction, and not its size. The other quantities are unchecked. Measured with Al alone, in other stacks: +40 mV for each 10¹⁴/cm² (Suarez-Segovia et al., IEEE Electron Device Letters), and +0.12 V for 0.56 nm of its oxide (Zheng et al., IEEE Transactions on Electron Devices, 2022). No measured shift was compared for Sn.", "limits": "There is no silicon channel, gate metal or fixed charge, and the layer was put at the interface by hand. The potentials have no explicit long-range electrostatics. PET-MAD's energies favour large dipoles more than r²SCAN's do, so it probably exaggerates differences between layers. The slab's free faces can set its gap. The melt's height is fixed by an assumed volume for each oxide, which the added thickness mostly repeats.", "note": "This is one small glass. Its step scatters from glass to glass by 0.6 to 1.2 V, depending on the layer, so only the mean of many is a prediction. A state's shares are as the DFT code divides it among the atoms, and another division would give other shares.", "zero_of_the_shifts": "The blank only adds HfO₂ to HfO₂, which should shift nothing, yet its vacuum step lies 0.26 ± 0.05 V from that of the stack with no layer, for an unknown cause. So the zero of these shifts is unsure by about that much, and those from the blank were mostly more negative than the measured ones.", "threshold_shift_of_all_cells_V": {"mean": 0.034, "standard_error": 0.079, "cells": 118, "mean_from_the_stack_with_no_layer": 0.298}, "r2SCAN": {"vacuum_step_hafnia_less_silica_eV": -3.22, "slab_gap_eV": 1.789, "highest_filled_state_shares": {"O": 0.93, "Si": 0.07, "Hf": 0.0, "Al": 0.0, "Sn": 0.0}, "lowest_empty_state_shares": {"O": 0.58, "Si": 0.01, "Hf": 0.12, "Al": 0.02, "Sn": 0.26}, "threshold_shift_V": 1.851, "largest_force_left_eV_per_angstrom": 2.632, "dopants": {"Al": {"effective_coordination_number": 4.38, "oxygen_bond_angstrom": 1.832, "share_of_its_oxygens_on_Si": 0.25, "share_of_its_oxygens_on_Hf": 0.62}, "Sn": {"effective_coordination_number": 5.07, "oxygen_bond_angstrom": 2.022, "share_of_its_oxygens_on_Si": 0.28, "share_of_its_oxygens_on_Hf": 0.61}}, "Si_O_Si_bridges": 41, "oxygens_on_one_Si": 13, "O_O_bonds": 0}, "structure_from_the_learned_potentials": {"cell_angstrom": [10.5, 10.5, 29.0], "elements": "O O Si O O O O Si Si O O Si O O O Si O O Si Si Si O O Si O O O Si O O Si Si O O O O O Si Si O O O Si Si O O Si O O Si O O O O O O O O O Si O Si Si O O O O Si Si O O Si Hf O O O Hf Hf O O O Hf O Hf O Hf Hf O O Hf Hf O O O O Hf O O O O Hf Hf O Hf Hf O O O O O O O O O Hf Hf Hf Hf O O O O O Hf O O Hf O O O O Hf O O O Hf Hf O O O Hf O O O Al O O Al O Al O O Sn Sn O O Sn O Sn O Al O O O O O", "tags": "1000101110101100011011011111001100111011010100010001010111100101000010001122121211112122222221222112121221121122111212221221111111121222112212211111111111111111111111", "positions_angstrom": [[9.447, 2.236, 11.068], [0.514, 7.755, 8.06], [7.578, 5.099, 6.099], [5.448, 2.96, 7.453], [10.128, 10.203, 11.047], [6.96, 9.418, 5.882], [9.073, 7.67, 11.888], [8.733, 3.583, 11.697], [2.535, 0.578, 9.468], [1.35, 4.02, 5.515], [0.339, 9.047, 13.382], [0.034, 3.964, 6.499], [1.175, 1.452, 9.707], [7.374, 7.424, 14.169], [3.249, 5.728, 5.745], [6.077, 6.374, 8.353], [7.47, 6.648, 5.525], [9.917, 6.427, 9.83], [10.137, 1.088, 10.145], [3.808, 7.034, 6.509], [5.951, 4.496, 10.604], [7.411, 3.796, 10.75], [5.039, 7.69, 5.68], [6.224, 0.128, 16.301], [2.87, 4.992, 11.808], [4.56, 9.582, 7.277], [6.35, 7.77, 11.788], [3.948, 4.117, 12.678], [6.71, 7.757, 7.786], [0.316, 5.029, 7.69], [5.411, 9.83, 8.496], [4.955, 8.514, 11.377], [4.504, 6.445, 7.883], [2.979, 3.756, 7.586], [10.466, 6.383, 17.627], [2.936, 0.031, 10.909], [9.831, 4.783, 11.58], [4.164, 3.02, 8.41], [10.13, 6.36, 11.465], [8.426, 3.707, 13.28], [4.05, 3.232, 5.262], [2.02, 6.06, 9.482], [5.555, 2.891, 5.847], [9.708, 9.299, 12.3], [9.461, 0.794, 8.693], [3.743, 1.508, 8.818], [9.966, 0.881, 7.163], [5.315, 9.263, 9.972], [0.534, 10.145, 6.851], [2.902, 4.169, 5.995], [2.411, 9.718, 8.59], [6.131, 5.971, 9.908], [6.595, 4.036, 5.335], [5.391, 4.622, 12.116], [0.008, 2.388, 6.887], [8.181, 9.626, 12.809], [3.131, 4.599, 17.589], [3.721, 7.459, 11.177], [10.175, 6.196, 13.726], [0.559, 6.25, 8.701], [9.084, 4.483, 5.933], [7.555, 8.1, 12.775], [1.488, 8.949, 7.505], [4.78, 3.734, 9.749], [8.576, 0.774, 6.353], [6.12, 1.372, 5.672], [6.996, 5.216, 7.634], [7.029, 0.372, 6.608], [2.509, 6.363, 11.016], [2.605, 8.134, 6.619], [6.599, 0.377, 8.232], [6.583, 7.89, 6.161], [3.782, 5.501, 15.87], [2.863, 9.075, 20.107], [6.477, 5.547, 23.73], [1.558, 0.299, 21.924], [4.259, 3.724, 19.539], [2.669, 9.046, 22.206], [2.5, 2.049, 16.118], [9.335, 3.797, 21.725], [5.428, 9.176, 19.985], [0.642, 2.425, 16.461], [5.524, 2.026, 19.699], [9.663, 3.695, 19.713], [4.035, 2.049, 23.694], [9.846, 0.41, 19.64], [0.083, 0.295, 23.311], [4.088, 0.299, 21.73], [9.284, 2.048, 23.685], [2.672, 2.048, 22.215], [7.919, 5.546, 22.202], [9.282, 5.551, 23.681], [6.479, 9.042, 23.73], [4.867, 0.109, 15.461], [1.226, 2.047, 23.738], [5.334, 0.293, 23.315], [4.086, 3.796, 21.731], [0.259, 8.977, 19.125], [1.36, 9.222, 16.431], [6.805, 3.794, 21.923], [4.237, 7.376, 19.67], [5.332, 7.294, 23.308], [8.411, 5.715, 15.822], [5.333, 3.795, 23.316], [7.921, 2.046, 22.208], [8.108, 5.647, 19.968], [5.353, 5.53, 19.72], [1.556, 3.797, 21.924], [8.539, 10.439, 18.047], [5.834, 0.249, 17.968], [9.333, 7.295, 21.719], [6.805, 0.295, 21.92], [2.921, 5.431, 20.095], [3.785, 2.523, 12.422], [2.932, 0.169, 15.939], [0.08, 3.796, 23.313], [6.913, 9.01, 18.576], [2.669, 5.548, 22.208], [1.225, 5.549, 23.732], [9.337, 0.3, 21.723], [5.609, 7.489, 18.229], [4.083, 7.294, 21.724], [6.478, 2.043, 23.734], [4.242, 0.37, 19.62], [0.214, 2.108, 20.137], [6.987, 9.17, 16.321], [6.961, 2.205, 18.202], [3.053, 2.087, 20.019], [0.41, 3.876, 18.004], [8.044, 7.317, 17.863], [5.71, 3.741, 17.962], [0.08, 7.296, 23.305], [8.265, 8.9, 20.088], [1.552, 7.297, 21.913], [4.035, 9.044, 23.68], [7.919, 9.045, 22.2], [6.598, 5.63, 18.137], [4.834, 9.598, 12.572], [6.803, 7.296, 21.913], [1.227, 9.043, 23.73], [9.453, 7.167, 19.51], [9.284, 9.047, 23.676], [4.034, 5.549, 23.686], [8.343, 3.97, 17.962], [1.936, 8.982, 18.44], [8.227, 2.01, 19.851], [5.616, 5.914, 16.333], [7.892, 7.502, 15.862], [3.148, 10.266, 17.979], [9.186, 4.866, 14.367], [10.254, 4.038, 15.555], [9.494, 8.337, 15.723], [9.94, 10.096, 16.579], [3.575, 0.604, 12.627], [2.662, 7.337, 18.267], [7.081, 1.491, 16.27], [1.616, 5.574, 18.543], [2.433, 0.073, 14.053], [0.676, 7.629, 14.762], [0.195, 5.561, 20.019], [9.578, 4.937, 16.964], [0.384, 0.932, 17.88], [10.16, 1.11, 15.366], [2.37, 6.784, 15.277], [1.143, 6.93, 11.724], [3.84, 4.417, 14.257]]}, "structure_after_r2SCAN": {"cell_angstrom": [10.5, 10.5, 29.0], "elements": "O O Si O O O O Si Si O O Si O O O Si O O Si Si Si O O Si O O O Si O O Si Si O O O O O Si Si O O O Si Si O O Si O O Si O O O O O O O O O Si O Si Si O O O O Si Si O O Si Hf O O O Hf Hf O O O Hf O Hf O Hf Hf O O Hf Hf O O O O Hf O O O O Hf Hf O Hf Hf O O O O O O O O O Hf Hf Hf Hf O O O O O Hf O O Hf O O O O Hf O O O Hf Hf O O O Hf O O O Al O O Al O Al O O Sn Sn O O Sn O Sn O Al O O O O O", "tags": "1000101110101100011011011111001100111011010100010001010111100101000010001122121211112122222221222112121221121122111212221221111111121222112212211111111111111111111111", "positions_angstrom": [[9.415, 2.175, 11.011], [0.514, 7.755, 8.06], [7.578, 5.099, 6.099], [5.448, 2.96, 7.453], [10.192, 10.185, 11.097], [6.96, 9.418, 5.882], [8.995, 7.709, 11.747], [8.588, 3.483, 11.501], [2.501, 0.571, 9.48], [1.35, 4.02, 5.515], [0.1, 8.89, 13.541], [0.034, 3.964, 6.499], [1.158, 1.457, 9.671], [6.881, 7.392, 13.607], [3.249, 5.728, 5.745], [6.077, 6.374, 8.353], [7.47, 6.648, 5.525], [9.951, 6.364, 9.864], [10.144, 1.033, 10.137], [3.808, 7.034, 6.509], [5.925, 4.464, 10.534], [7.339, 3.68, 10.474], [5.039, 7.69, 5.68], [5.491, 0.14, 15.9], [2.939, 5.034, 11.676], [4.467, 10.024, 6.968], [6.35, 8.132, 11.193], [3.967, 4.151, 12.565], [6.71, 7.757, 7.786], [0.316, 5.029, 7.69], [5.113, 10.251, 8.314], [4.83, 8.719, 11.11], [4.504, 6.445, 7.883], [2.979, 3.756, 7.586], [10.207, 6.392, 16.64], [2.849, 0.066, 10.93], [9.642, 4.728, 11.563], [4.164, 3.02, 8.41], [10.073, 6.308, 11.521], [8.034, 3.551, 13.014], [4.05, 3.232, 5.262], [2.038, 6.125, 9.438], [5.555, 2.891, 5.847], [9.663, 9.27, 12.311], [9.461, 0.794, 8.693], [3.743, 1.508, 8.818], [9.966, 0.881, 7.163], [4.911, 9.499, 9.702], [0.534, 10.145, 6.851], [2.902, 4.169, 5.995], [2.411, 9.718, 8.59], [6.107, 5.944, 9.901], [6.595, 4.036, 5.335], [5.457, 4.594, 12.082], [0.008, 2.388, 6.887], [8.1, 9.653, 12.688], [2.707, 4.742, 17.247], [3.662, 7.57, 11.114], [9.882, 6.133, 13.506], [0.559, 6.25, 8.701], [9.084, 4.483, 5.933], [7.404, 8.192, 12.372], [1.488, 8.949, 7.505], [4.699, 3.723, 9.764], [8.576, 0.774, 6.353], [6.12, 1.372, 5.672], [6.996, 5.216, 7.634], [7.029, 0.372, 6.608], [2.488, 6.428, 10.97], [2.605, 8.134, 6.619], [6.599, 0.377, 8.232], [6.583, 7.89, 6.161], [3.527, 5.719, 15.593], [2.172, 9.189, 19.751], [5.768, 5.628, 23.358], [0.849, 0.38, 21.552], [3.604, 3.838, 19.147], [1.96, 9.127, 21.834], [1.93, 1.976, 15.888], [8.626, 3.878, 21.354], [4.734, 9.247, 19.558], [0.09, 2.384, 16.163], [4.85, 2.128, 19.223], [9.051, 3.765, 19.335], [3.326, 2.13, 23.322], [9.084, 0.489, 19.26], [-0.627, 0.376, 22.939], [3.379, 0.38, 21.358], [8.574, 2.129, 23.314], [1.963, 2.129, 21.843], [7.21, 5.627, 21.83], [8.573, 5.632, 23.31], [5.769, 9.123, 23.359], [4.143, 0.167, 15.031], [0.517, 2.128, 23.366], [4.624, 0.374, 22.943], [3.376, 3.877, 21.359], [-0.42, 8.994, 18.827], [0.627, 9.172, 16.262], [6.095, 3.875, 21.551], [3.571, 7.466, 19.325], [4.623, 7.374, 22.936], [7.927, 5.659, 15.339], [4.624, 3.876, 22.944], [7.212, 2.126, 21.836], [7.447, 5.661, 19.699], [4.711, 5.57, 19.502], [0.846, 3.878, 21.553], [7.814, 10.459, 17.626], [5.131, 0.313, 17.566], [8.623, 7.376, 21.347], [6.096, 0.376, 21.549], [2.198, 5.478, 19.704], [3.813, 2.551, 12.434], [2.135, 0.09, 15.479], [-0.629, 3.877, 22.942], [6.219, 9.046, 18.147], [1.96, 5.629, 21.836], [0.515, 5.63, 23.36], [8.627, 0.381, 21.351], [4.973, 7.433, 17.913], [3.374, 7.375, 21.352], [5.768, 2.124, 23.362], [3.544, 0.456, 19.209], [-0.479, 2.156, 19.804], [6.19, 9.155, 15.958], [6.28, 2.272, 17.756], [2.395, 2.182, 19.633], [-0.14, 3.91, 17.663], [7.511, 7.324, 17.688], [5.17, 3.931, 17.566], [-0.629, 7.377, 22.934], [7.542, 9.065, 19.741], [0.842, 7.378, 21.542], [3.326, 9.125, 23.309], [7.21, 9.126, 21.828], [6.12, 5.692, 18.018], [4.851, 9.688, 12.431], [6.094, 7.377, 21.541], [0.518, 9.124, 23.359], [8.798, 7.38, 19.259], [8.575, 9.128, 23.304], [3.324, 5.63, 23.314], [7.801, 4.071, 17.594], [1.257, 9.076, 18.091], [7.562, 2.079, 19.397], [5.47, 6.269, 15.893], [6.962, 7.238, 15.327], [2.505, 10.303, 17.579], [8.769, 4.802, 13.957], [9.733, 3.912, 15.187], [8.701, 8.296, 15.43], [9.181, 10.053, 16.144], [3.558, 0.643, 12.618], [2.022, 7.449, 17.965], [6.374, 1.501, 15.85], [1.066, 5.65, 18.005], [1.938, 0.312, 13.584], [0.062, 7.396, 14.967], [-0.492, 5.762, 19.342], [9.038, 4.91, 16.496], [-0.376, 0.93, 17.545], [9.802, 0.983, 14.988], [2.077, 6.892, 15.109], [1.11, 6.849, 11.751], [3.736, 4.539, 14.13]]}, "run_times": ["melt and quench of 2 cells with the learned potential PET-MAD, 64 runs (166 atoms): 2,218 to 4,771 s each on 4 vCPUs (AMD EPYC, Intel Xeon).", "r²SCAN relaxation, 128 runs (166 atoms): 93 to 1,556 s each on 16 vCPUs (AMD EPYC, Intel Xeon).", "HSE06 single point, 4 runs (166 atoms): 420 to 564 s each on 16 vCPUs (AMD EPYC)."]}